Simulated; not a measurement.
{"material": "amorphous Si₁₇Te₅₆Se₂₇", "nominal_atomic_percent": {"Se": 27.0, "Si": 17.0, "Te": 56.0}, "how_its_cells_were_made": "A learned potential (a NEP) cooled 6 melts of about 100 atoms (starting temperature 1200 K) at 0.7 K/ps, under 0.3 GPa, and another, PET-MAD, annealed them. VASP, in r²SCAN+rVV10 without spin, then relaxed each glass's atoms and volume at 0 K. The melts were cooled under a load, which was chosen to bring six trial glasses near their measured densities. So fast a quench leaves more disorder than a real glass has, and the composition may really crystallise or unmix.", "cell": "Number 5 of 6. One cell's values scatter about the glass's.", "atoms_in_the_cell": {"Se": 27, "Si": 17, "Te": 56}, "structure": {"method": "A learned potential's quench, last relaxed in r²SCAN+rVV10 by our DFT code.", "cubic_cell_side_angstrom": 15.066, "positions_angstrom": {"Se": [[3.03, 10.95, 6.19], [3.23, 6.73, 12.26], [8.13, 6.53, 6.91], [5.45, 12.08, 3.73], [3.09, 2.45, 6.54], [8.42, 7.02, 13.89], [5.19, 8.32, 3.69], [0.97, 12.11, 9.21], [6.36, 11.36, 9.75], [4.43, 14.03, 11.61], [3.41, 9.06, 9.17], [4.53, 5.75, 7.61], [1.37, 4.78, 9.05], [7.17, 1.18, 12.9], [3.87, 1.37, 14.51], [3.93, 14.05, 7.89], [4.01, 2.77, 10.16], [6.45, 7.84, 10.72], [9.72, 4.14, 11.87], [8.02, 10.34, 12.93], [10.75, 0.77, 11.41], [0.86, 9.41, 11.61], [6.01, 4.53, 12.36], [6.17, 7.48, 14.58], [4.3, 10.33, 12.63], [10.26, 12.67, 10.03], [0.94, 14.32, 6.25]], "Si": [[1.28, 9.84, 9.39], [6.61, 10.1, 3.87], [6.27, 9.95, 11.54], [6.54, 13.23, 11.08], [5.5, 6.74, 12.52], [3.36, 3.94, 8.29], [1.74, 2.99, 10.42], [8.1, 4.84, 13.21], [11.06, 13.64, 11.96], [5.3, 15.05, 13.45], [2.29, 0.57, 7.61], [6.54, 4.93, 6.78], [7.14, 13.4, 4.55], [2.17, 12.67, 7.34], [3.05, 8.85, 11.4], [7.67, 12.6, 13.12], [9.74, 14.86, 9.58]], "Te": [[8.17, 10.5, 1.93], [10.08, 4.74, 4.07], [11.17, 7.38, 11.51], [6.22, 4.26, 4.37], [7.82, 12.54, 6.8], [8.32, 3.91, 0.54], [12.32, 9.45, 10.05], [14.12, 11.31, 5.31], [11.77, 4.92, 7.59], [9.06, 13.67, 2.93], [7.59, 9.82, 6.2], [0.69, 0.87, 9.57], [12.73, 3.75, 9.92], [13.51, 13.06, 12.36], [13.46, 5.87, 11.57], [13.68, 1.93, 12.42], [12.45, 2.04, 0.02], [1.24, 1.49, 3.34], [7.47, 3.28, 8.48], [3.17, 14.59, 3.01], [13.2, 14.09, 0.47], [12.91, 15.02, 7.21], [7.87, 1.22, 0.41], [10.0, 8.37, 2.05], [11.72, 1.97, 3.05], [7.89, 6.4, 3.38], [13.3, 14.73, 3.19], [1.54, 3.77, 1.78], [9.86, 13.27, 14.13], [14.77, 6.4, 4.62], [1.3, 8.89, 5.7], [1.34, 12.59, 2.21], [11.96, 5.72, 2.28], [8.68, 1.37, 3.61], [13.92, 4.11, 5.98], [11.58, 7.91, 5.91], [1.6, 0.19, 14.02], [12.0, 9.77, 3.83], [11.97, 13.08, 5.42], [14.73, 8.53, 7.98], [2.05, 12.63, 14.58], [6.19, 0.63, 4.86], [0.93, 3.46, 12.78], [2.97, 8.73, 0.17], [13.63, 11.01, 0.97], [3.16, 9.74, 2.67], [0.73, 7.04, 14.95], [11.35, 4.7, 14.82], [10.39, 1.04, 7.49], [10.53, 9.48, 7.91], [12.81, 10.59, 13.36], [8.96, 5.49, 9.34], [14.15, 8.28, 1.69], [2.21, 5.47, 3.81], [6.09, 13.21, 15.02], [7.23, 0.01, 9.51]]}}, "density": {"method": "The volume that VASP's r²SCAN+rVV10 gave after the learned potential's quench.", "known_error": "It was about 4% under the measured density in 32 chalcogenide glasses and films.", "g_per_cm3": 4.74}, "thermal_conductivity": {"method": "Calculated by the harmonic theory of Allen and Feldman, in r²SCAN+rVV10 without spin, by our plane-wave PAW DFT code. That relaxed the cell's atoms again at its volume, to 0.003 eV/Å, and found its force constants by perturbation theory, at 300 eV and Γ. They were interpolated to 4×4×4 wavevectors. The long-ranged forces of the Born charges are left out in this cell, where the filled and empty levels at that k-point, which may be a defect's, lie within 0.5 eV, and the levels there are smeared by 0.05 eV. A mode's diffusivity sums its couplings to the others by the heat flux, and we gave that sum's delta function a Gaussian's standard deviation of 0.33 meV, which is four spacings of the lower half of the modes. The modes have Bose–Einstein statistics, and the structure is frozen at every temperature. Anharmonicity, the long free paths of sound waves, any electrons' heat and a film's interfaces are left out.", "known_error": "It usually reads low, and it failed its check on changes. For about 35 chalcogenide glasses and films at room temperature, it gave a median of about 0.75 of the measured value, and 0.6 to 1.15 for eight in ten. Most bulk selenides read about 0.7, as did Ge₂Sb₂Te₅, the best-measured film, while one laboratory's films and two Te-rich glasses mostly read high. It followed the changes among bulk Ge–Ga–Se glasses, but among like tellurides it did worse than assuming none. Other temperatures are unchecked, and many such glasses soften or crystallise below 600 K.", "cautions": ["Some of these results are doubtful; see the notes after them."], "at_300_k_w_per_m_k": 0.119, "along_x_y_and_z_at_300_k_w_per_m_k": [0.11, 0.136, 0.111], "by_temperature_w_per_m_k": {"100 K": 0.112, "150 K": 0.116, "200 K": 0.118, "250 K": 0.119, "300 K": 0.119, "400 K": 0.12, "500 K": 0.12, "600 K": 0.12}, "notes_on_the_results": {"cautions": ["In this cell, some interpolated modes away from Γ are imaginary, and are left out."]}}, "run_times": ["r²SCAN+rVV10 relaxation, perturbation theory and Allen–Feldman sums in our DFT code (100 atoms): 2,519 s on 16 vCPUs (AMD EPYC)."]}